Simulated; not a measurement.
{"formula": "NaBa2TcN4", "space_group": "Pmmn", "property": "relaxed structure and formation energy", "method": {"name": "r²SCAN", "program": "dft", "known_error": "On compounds other than oxides and halides in our tests, it missed measured formation enthalpies by 0.06 eV per atom and volumes by 1.6% on average. Its competing phases and elements may have used any of our builds. Put on one zero, their energies agreed within 0.13 meV per atom in nine of ten, but about one magnetic run in fifty ended in another state."}, "notes": ["A learned potential took the relaxation's first steps, and DFT finished it. No distortion of lower symmetry was looked for, except any that an order of spins or orbitals brings, so the crystal may be unstable against one.", "The hull is built from a list of measured and predicted phases of these elements, in the same method. Most of those were relaxed by a learned potential and then loosely by DFT, which in a few left the potential's cell as it was.", "In our tests the cohesive energies of 22 transition metals missed by 0.4 eV per atom on average, and a compound carries its elements' errors in proportion.", "The density takes Tc's mass number as 98.", "A label such as N1 counts that element's sites, in the structure's order.", "The formation energy is relative to bcc Na, bcc Ba, hcp Tc and N₂ molecules.", "Our list of phases has no other structure of this formula, so none was compared.", "Technetium has no stable isotope, so this crystal is radioactive.", "The gap in r²SCAN is typically 20 to 30% too narrow, by our tests."], "values": {"formation_energy_eV_per_atom": -0.783, "energy_above_hull_meV_per_atom": 0, "cohesive_energy_eV_per_atom": 4.6, "band_gap_eV": 1.59, "gap_is_direct": false, "least_direct_gap_eV": 1.65, "density_g_per_cm3": 4.98, "volume_Å3_per_atom": 18.83, "magnetic_order": "none", "dimensions_of_bonding": 3, "is_polar": false, "nearest_neighbours_Å": {"Tc–N": 1.8, "Na–N": 2.35, "Ba–N": 2.68}, "neighbours": {"Na": "4 N (2 at 2.35 and 2 at 2.52 Å) [NaN₄, with angles of 83, 103 and 145°]", "Ba": "7 N at 2.68 to 3.15 Å [1 more N at 3.77 Å]", "Tc": "4 N (2 at 1.80 and 2 at 1.81 Å) [TcN₄ tetrahedron, angles 105 to 116°]", "N1": "1 Tc at 1.80 Å, 1 Na at 2.52 Å and 3 Ba (1 at 2.68 and 2 at 3.15 Å)", "N2": "1 Tc at 1.81 Å, 1 Na at 2.35 Å and 4 Ba (2 at 2.78 and 2 at 2.97 Å)"}, "shortest_distances_of_other_pairs_Å": {"Ba–Tc": 3.42, "Na–Ba": 3.56, "Ba–Ba": 3.9, "Na–Tc": 3.93}, "lowest_mixture_of_other_formulas": [{"formula": "Ba3TcN4", "space_group": "Pbca", "share_of_atoms": 0.667, "formation_energy_eV_per_atom": -0.889, "structure_is_by_analogy": true}, {"formula": "Na3TcN3", "space_group": "P2_1/c", "share_of_atoms": 0.292, "formation_energy_eV_per_atom": -0.39, "structure_is_by_analogy": true}, {"formula": "N2", "space_group": "Pa-3", "share_of_atoms": 0.042, "formation_energy_eV_per_atom": -0.016, "structure_is_from": "the Materials Project"}], "energy_above_that_mixture_meV_per_atom": -76}, "structure": {"origin_choice": 2, "cell": {"a": 6.006, "b": 7.851, "c": 6.39}, "sites": [["Na", "2a", 0.25, 0.25, 0.2387], ["Ba", "4e", 0.25, 0.0019, 0.7726], ["Tc", "2b", 0.25, 0.75, 0.2087], ["N", "4e", 0.25, 0.5556, 0.3588], ["N", "4f", 0.5102, 0.25, 0.9631]], "relaxed_in": "r²SCAN", "before_relaxation": {"source": "a calculated one from the Alexandria database", "space_group": "Pmmn", "origin_choice": 2, "cell": {"a": 6.068, "b": 7.954, "c": 6.443}, "sites": [["Na", "2a", 0.25, 0.25, 0.2401], ["Ba", "4e", 0.25, 0.0028, 0.774], ["Tc", "2b", 0.25, 0.75, 0.2088], ["N", "4e", 0.25, 0.556, 0.3599], ["N", "4f", 0.5095, 0.25, 0.9644]]}}, "notes_on_the_results": {"notes": ["Through its 4 N, Na shares edges with 6 Ba, and corners with 2 Ba and 4 Tc. Through its 7 N, Ba shares edges with 3 Na, 6 Ba and 3 Tc, and corners with 1 Na, 6 Ba and 1 Tc. Through its 4 N, Tc shares edges with 6 Ba, and corners with 4 Na and 2 Ba.", "The relaxed crystal is itself among the listed phases, one from Alexandria.", "No moments survive from a start with parallel spins.", "The band gap is indirect, from the zone-boundary point k = (0, 0, 0.5) to a point near k = (0, 0, 0.23). At their nearest, the two edges' k-points lie 0.26 Å⁻¹ apart. The least direct gap lies at a point near k = (0, 0, 0.3). Here k is in the reciprocal axes of the conventional cell."]}, "run_times": {"relaxation_and_ground_state": ["The learned potential PET-MAD, first guess at the structure, which DFT may not use (16 atoms): 13 s on 4 vCPUs (AMD EPYC).", "r²SCAN single point, 2 runs (16 atoms): 20 s (120 k-points) and 22 s (36 k-points, spin-polarised) on 4 vCPUs (Intel Xeon).", "r²SCAN relaxation (16 atoms, 36 k-points, 5 steps): 19 s on 4 vCPUs (Intel Xeon).", "r²SCAN single point with band energies (16 atoms, 36 k-points, bands at 72 k-points): 13 s on 16 vCPUs (Intel Xeon).", "r²SCAN single point with band energies (16 atoms, 36 k-points, bands at 25 k-points): 17 s on 4 vCPUs (Intel Xeon).", "Together these used 9.5 vCPU-minutes."]}}